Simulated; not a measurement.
{"film": "amorphous InGaZnO₄ of low density (5.24 g/cm³)", "defect": "one H in an oxygen vacancy", "method": "Plane-wave PAW DFT in VASP 6.6.1, with the potentials In_d, Ga_d_GW, Zn, O and H, at 450 eV, in a periodic amorphous cell of about 72 metal atoms, made self-consistent at the one k-point (¼, ¼, ¼). Each run begins with a rough one in PBEsol, which in a charged cell gives a BRMIX warning, as it starts from neutral atoms. Every run is a single point at a structure that r²SCAN relaxed in our DFT code, in a cell that a learned potential had quenched. A defect's structure is a minimum from a search about one site. It needn't be the lowest there, nor its charge the stable one. The cell has one defect for about 100 O, and a uniform background cancels any charge. Its O are matched to the perfect film's by the least movement, which also names any vacant site, and a distance from the defect is from the nearest of that site and its H. r²SCAN and LAK are meta-GGAs, and HSE06 is a screened hybrid. A quadrupole coupling, as NMR sees it, is C_Q = eQV_zz/h, where V_zz is the largest principal value in size of the electric field gradient at the nucleus, with the atoms at rest and no spin. η is that tensor's asymmetry, from 0 to 1, and near 1 the sign of C_Q means little. Q is 2.85783 for ²H, −25.58 for ¹⁷O, 772 for ¹¹⁵In, 107 for ⁷¹Ga and 122 for ⁶⁷Zn, in mb (Pyykkö, Mol. Phys. 116, 1328, 2018), the last good to 8%. The cores are frozen, so their polarisation is left out. The atoms described are any H, any hydroxyl's O, the nearest metal to any H on metal and, where electrons are trapped, the nearby metal or pair of metals whose spheres gain most s electrons in r²SCAN. Beside an H, those must also match the metals that hold the electrons in our DFT code. If that leaves no O or no metal, the most changed one is added, which is that within 4 Å whose 1s level the defect moves most, up or down. In, Ga and Zn count as bonded to O within 2.65, 2.35 and 2.5 Å, and to H within 2.45, 2.2 and 2.25, and H to O within 1.3.", "film's_making": "The film is modelled by 8 cubic, periodic and stoichiometric cells of 168 atoms, with no surface and no hydrogen of their own. A learned potential cooled each from a melt, at 10 K/ps from 1,900 to 700 K, in a swollen box that it then released, which left it less dense, with wider voids. r²SCAN relaxed the cells to zero pressure, though a cube keeps a shear stress of about 1 GPa, and aged them: it put a vacancy (neutral, and +2) or a proton at each O, or a hydride beside each metal atom, relaxed, undid that and relaxed again, and kept any form that was over 0.04 eV lower with no O–O or metal–metal bond. A wider search can still find lower ones. A sputtered or ALD film isn't made so, and its structure may differ.", "known_errors": "Against PySCF's r²SCAN with all electrons in 11 small molecules, the gradients at In, Ga and Zn were on average 10 to 12% too small with the usual potentials, and 2 to 4% with semicore ones, which free the next s and p shells. With either they were about 4% too small at O, and 3% too large at H. In four cells of amorphous InGaZnO₄, semicore potentials raised In's by 10%, Ga's by 9% and Zn's by 4%. No value here is corrected for that. In five defects' cells with the usual potentials, a cutoff of 600 eV or four k-points moved an element's in r²SCAN by under 1% on average. No larger cell was tried, and no second code has repeated a film.", "lab_check": "Against seven measured couplings of Zn, Ga and O in crystalline oxides and hydroxides, r²SCAN's median miss was 20%, which misses our bar of 15%, LAK's 20% and HSE06's 18%. r²SCAN's were 20 to 26% too small at three Ga, 43% at the one Zn, and up to 17% too large at three O. With semicore potentials, which we tried afterwards, its median miss was 18%. We found none at In or H, or in a film.", "series": "Quadrupole couplings: single H atoms in oxygen vacancies in amorphous InGaZnO₄ of low density (5.24 g/cm³)", "cell": {"name": "cell 4, site 124", "atoms_with_no_defect": "In24 Ga24 Zn24 O96", "side_Å": 13.5, "film's_density_g/cm³": 5.24}, "charge": "−1", "hydrogen_is": "H on metal", "metals_about_the_vacant_site_in_the_perfect_film": "In2Zn2", "atoms_within_4_Å_of_the_defect_or_described_below,_by_their_numbers_in_this_cell,_xyz_in_Å": "the vacant site: 0.63 0.00 0.52; H 167: 0.00 0.00 0.00; Zn 52: 0.58 -0.83 -1.40; In 0: -1.43 0.01 1.39; In 1: 2.08 -0.79 2.08; Zn 51: 1.23 2.07 1.41; O 77: -0.55 1.91 2.15; O 162: -1.17 -1.16 -2.30; O 131: -1.45 -2.16 1.12; O 157: -2.81 0.45 -0.15; O 132: 0.07 -1.15 3.14; Ga 24: -2.28 0.23 -1.89; O 136: 1.89 0.10 -2.47; O 166: 1.56 -2.81 1.55; O 97: 2.82 2.30 0.25; O 88: 0.80 -2.76 -1.41; Ga 40: -0.13 -2.79 2.24; O 130: -1.67 1.86 -2.51; In 2: 3.39 1.30 -1.49; O 83: 3.60 -1.96 -0.79; Zn 55: -0.94 -3.19 -1.89; O 134: 2.58 2.38 2.91; O 161: 0.61 3.94 0.59; In 6: 4.18 1.28 1.77", "about_this_form": ["In r²SCAN this form's highest filled level lies over the conduction edge or within 0.3 eV of it, so in a larger cell the band may take its electrons.", "Its H is bonded as at charge +1, and metals nearby trap the two further electrons. Except in Ga-rich films with no In, such forms nearly always lie over their site's form at +1 in HSE06, even with the Fermi level at the conduction edge."], "nuclei": [{"nucleus": "²H of atom 167", "is": "an H on metal", "neighbours_(and_how_many_O_each_metal_has)": "Zn at 1.72 Å (3 O), In at 1.99 Å (5 O); nearest O at 2.83 and 2.83 Å", "C_Q_MHz": {"r²SCAN": 0.054, "LAK": 0.056, "HSE06": 0.057}, "η": {"r²SCAN": 0.15, "LAK": 0.16, "HSE06": 0.15}}, {"nucleus": "¹⁷O of atom 134", "is": "the most changed O within 4 Å", "neighbours_(and_how_many_O_each_metal_has)": "Ga at 1.87 Å (4 O), Zn at 2.04 Å (4 O), In at 2.25 Å (6 O), In at 2.25 Å (5 O)", "from_the_defect_Å": 3.89, "in_the_perfect_film": "Ga at 1.87 Å (4 O), Zn at 2.13 Å (5 O), In at 2.18 Å (5 O), In at 2.18 Å (5 O)", "moved_from_there_Å": 1.22, "in_the_perfect_film_in_r²SCAN": {"C_Q_MHz": 1.98, "η": 0.96}, "C_Q_MHz": {"r²SCAN": -1.51, "LAK": -1.43, "HSE06": -1.6}, "η": {"r²SCAN": 0.67, "LAK": 0.52, "HSE06": 0.76}}, {"nucleus": "⁶⁷Zn of atom 52", "is": "the nearest metal to an H on metal", "neighbours": "O at 1.93, 1.95 and 1.99 Å; H at 1.72 Å; nearest metal Zn at 2.85 Å", "from_the_defect_Å": 1.72, "in_the_perfect_film": "O at 1.96, 1.96, 2.01 and 2.02 Å; nearest metal Zn at 2.89 Å", "moved_from_there_Å": 0.16, "in_the_perfect_film_in_r²SCAN": {"C_Q_MHz": 14.0, "η": 0.9}, "C_Q_MHz": {"r²SCAN": 16.3, "LAK": 16.6, "HSE06": 16.7}, "η": {"r²SCAN": 0.82, "LAK": 0.81, "HSE06": 0.82}}, {"nucleus": "¹¹⁵In of atom 1", "is": "a metal with a share of the trapped electrons", "neighbours": "O at 2.15, 2.26 and 2.30 Å; nearest metal In at 2.97 Å", "from_the_defect_Å": 2.27, "in_the_perfect_film": "O at 2.10, 2.11, 2.14, 2.18 and 2.23 Å; nearest metal Ga at 2.89 Å", "moved_from_there_Å": 0.16, "s_electrons_gained_in_r²SCAN": 0.27, "in_the_perfect_film_in_r²SCAN": {"C_Q_MHz": 315, "η": 0.44}, "C_Q_MHz": {"r²SCAN": 361, "LAK": 358, "HSE06": 376}, "η": {"r²SCAN": 0.89, "LAK": 0.94, "HSE06": 0.92}}], "other_atoms_within_4_Å": {"columns": "the atom (and its neighbours), its distance from the defect in Å, C_Q in MHz in the perfect film in r²SCAN, the same here in r²SCAN, LAK and HSE06, and η here in r²SCAN", "rows": ["In 0 (5 O and 1 H, was 6 O) 1.99 -118 -170 -169 -178 0.43", "Zn 51 (4 O, was 5 O) 2.33 22.3 -28.3 -28.6 -29.3 0.80", "O 77 (In3Zn) 2.78 3.12 2.61 2.26 2.83 0.26", "O 162 (GaZn3) 2.82 -2.92 -3.00 -2.84 -3.15 0.54", "O 131 (In2Ga) 2.83 5.23 5.21 4.80 5.46 0.10", "O 157 (InGaZn) 2.85 5.85 5.64 5.14 5.88 0.13", "O 132 (In2Ga2) 2.92 2.54 2.59 2.39 -2.76 0.99", "Ga 24 (4 O) 2.97 14.0 15.1 15.1 15.5 0.70", "O 136 (InZn3) 3.11 2.26 2.18 1.97 2.27 0.79", "O 166 (In2Ga) 3.13 5.32 4.76 4.44 4.97 0.44", "O 97 (In2Zn2) 3.19 -2.12 -1.87 1.70 -2.05 0.95", "O 88 (InZn2) 3.20 4.35 4.47 4.13 4.68 0.34", "Ga 40 (4 O) 3.37 21.4 17.1 17.1 17.6 0.29", "O 130 (InGaZn) 3.54 5.48 5.58 5.16 5.80 0.35", "In 2 (5 O) 3.65 167 189 186 198 0.97", "O 83 (InGaZn) 3.79 4.73 4.84 4.42 5.05 0.51", "Zn 55 (4 O) 3.83 -33.5 -32.9 -33.1 -34.8 0.65", "O 161 (In2Zn2) 3.94 3.50 4.64 4.15 4.91 0.36", "In 6 (5 O) 3.97 -244 -265 -260 -278 0.66"]}, "run_times": ["r²SCAN ground state, with core levels and field gradients, in VASP, 2 runs (168 atoms): 478 to 655 s each on 16 vCPUs (AMD EPYC).", "LAK ground state, with core levels and field gradients, in VASP (168 atoms): 942 s on 16 vCPUs (AMD EPYC).", "HSE06 ground state, with core levels and field gradients, in VASP (168 atoms): 2,827 s on 16 vCPUs (Intel Xeon)."]}